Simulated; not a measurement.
{"reaction": "[Cr(C₃H₂O₄)(H₂O)₄]⁺ + C₃H₂O₄²⁻ ⇌ [Cr(C₃H₂O₄)₂(H₂O)₂]⁻ + 2 H₂O", "what": "Binding of C₃H₂O₄²⁻, to give Cr(III) with 2 × malonate, at a net charge of −1", "ligand": {"name": "malonate", "as_a_neutral_molecule": "C₃H₄O₄", "SMILES_without_its_movable_protons,_and_with_its_donors_numbered": "[O-:1]C(=[O:2])CC([O-:3])=[O:4]"}, "about": "An equilibrium in water at 25 °C and infinite dilution, of the sort that decides what wet etches, cleans and polishes dissolve and keep in solution. A complex here has one central atom, and is given in its lowest form found, with whatever number of bound waters that has. Ions and ligands are crossed to fill series, so many of these species would really precipitate, polymerise or react further, or form too slowly to be seen, and none of that is considered.", "series": ["Binding of C₃H₂O₄²⁻, to give M(III) with 2 × malonate, at a net charge of −1", "Binding of L, with a charge of −2, to give Cr(III) with 2 × L, at a net charge of −1", "Binding of C₃H₂O₄²⁻, to give Cr(III) with n × malonate, at a net charge of +3 − 2n"], "method": {"solvent": "There are two models of the water, both inside a continuum. The fuller one gives each solute 12 explicit outer waters, beyond any that are bound to its centre. The other has no outer waters. The continuum has no hydrogen bonds, and hydrates small or highly charged ions too weakly, so without outer waters a reaction that neutralises charge is often too favourable by many powers of ten.", "structures": "The learned potential OrbMol-v2, with a cheap continuum and corrections from DFT, searched the number of bound waters, the donors, the protons' places, the shape and the conformation. The lowest forms were then relaxed in B3LYP-D4 by PySCF, in C-PCM water with SMD's radii, with def2-SVP on H to F, def2-TZVP on heavier atoms (less the main groups' f functions), and diffuse functions on N, chalcogens and halogens. They were ranked by their free energy in ωB97M-V, the main method, less 8 kJ/mol for each bound water, which is our estimate of its gain from outer waters. The lowest was given outer waters, as were any close second and any likely form with one or two more bound waters, which may last only among outer ones. The lowest of those was then taken, by that method and the potential's vibrations, or by DFT's own where those were in doubt. It's used in every method. The model with no outer waters uses the form from which that cluster was begun, which needn't be its own lowest. Except under its clusters, a species is described below as it is with no outer waters.", "outer_waters": "The learned potential searched about 250 arrangements of the outer waters on that form, and B3LYP-D4 relaxed the whole of the likeliest cluster in which the solute keeps its protons and ligands. Its vibrations are from one-sided differences of DFT's forces, less the potential's estimate of their anharmonic error. A solute X has the chemical potential of X(H₂O)₁₂, less that of (H₂O)₁₂ at a twelfth of the liquid's concentration. One minimum so stands for the liquid's many arrangements. Bound waters may come off as it relaxes, which leaves more than 12 outer ones, and those further ones are subtracted at water's own chemical potential. The solute's conformation isn't searched again among the waters, so it may keep an inner hydrogen bond that they would really open. A free ligand, or an ion with only water's ligands, usually has the mean of two or three independent searches. Any CCSD(T) value with outer waters is ωB97M-V's, plus what CCSD(T) changes in the reaction without them, in which each proton is for this counted as H₃O⁺ less H₂O. There is none if a species has another form among the waters.", "free_energies": "All methods share the terms for nuclear motion: a rigid rotor with B3LYP-D4's unscaled harmonic vibrations, from differences of its forces, with Grimme's free-rotor entropy for modes under about 100 cm⁻¹. Small imaginary wavenumbers, which waters' nearly free turns often give, count as real. The terms include the spin's multiplicity and the symmetry number, which for a complex and its clusters is that of its donors on the nearest ideal polyhedron, halved if it's chiral and its ligand isn't. A linear complex has the whole molecule's, if that is larger. Other forms, conformers and orbital degeneracy aren't counted. Solutes are at 1 mol/L, and water is the pure liquid.", "stand_ins": "So it searched again, with a closed-shell element standing in for the centre, for the forms and outer waters of [Cr(C₃H₂O₄)₂(H₂O)₂]⁻. DFT relaxed both results with the real element, and the second was taken if it was clearly lower or a new form.", "energies": "Final energies are single points by PySCF, in the def2-TZVPD basis with density fitting, in SMD's continuum of water at 25 °C, with SMD18's radii for Br and I and at least 2 Å for each metal. Elements past Kr have def2's scalar-relativistic core potentials, and there is no other relativity, no spin–orbit coupling and no counterpoise correction. The second continuum is C-PCM, with 1.2 times the van der Waals radii (1.32 Å for H, and at least 2.4 Å for metals) and no surface tensions. The values in a vacuum are on the same structures. There most ions with two or more negative charges don't bind their last electrons, which only the basis holds in. Open shells are unrestricted. Several fillings of the centre's open shell were tried where its levels lie close.", "water": "With outer waters, a water molecule's chemical potential is the step from (H₂O)₁₂ to (H₂O)₁₃, by the means of about 16 searches of each. Without them, it's that of one molecule in the continuum, at 55.34 mol/L.", "properties": "Charges, spins and Wiberg's bond orders are of ωB97M-V's orbitals in SMD, in intrinsic atomic orbitals that are built on the free atoms' Hartree–Fock orbitals. The frontier levels are that calculation's too, where the lowest empty one is often a diffuse state, and the dipole is about the centre of mass.", "tests": "Of 464 species that were searched again with twice the starts, 13 came out over 14 kJ/mol lower with outer waters, which is 2.5 powers of ten in a constant, and 13 as much higher. The largest fall was 25 kJ/mol. Of 925 searches of outer waters on ions that had several, 1 ended over 25 kJ/mol above their middle one, or the lower of two. Such a stray is left out, but wouldn't be noticed in a complex with a ligand, which nearly always has only one. In 189 reactions with no outer waters, ωB97M-V/def2-QZVPPD was 2.9 kJ/mol from the main method on average (4.2% of their free energies' mean size). In 189 reactions with no outer waters, ωB97M-V by Psi4 was 0.9 kJ/mol from the main method on average (1.3% of their free energies' mean size).", "runs": "The runs below include those on rival forms, whose warnings needn't apply to the forms that are used."}, "results": [{"model": "with 12 outer waters", "equation": "[Cr(C₃H₂O₄)(H₂O)₄]⁺ + C₃H₂O₄²⁻ ⇌ [Cr(C₃H₂O₄)₂(H₂O)₂]⁻ + 2 H₂O", "known_error": "Against 553 binding constants that were measured, or follow from measured constants, ωB97M-V's values with 12 outer waters were 2.5 powers of ten off on average (50% of their mean size), with a mean error of +1.8. The other methods' average misses were: PBE0-D3(BJ) 3.3, r²SCAN-D4 2.9, CCSD(T) 2.5 (on 131). Between like-charged cases that differ only in the ion or the ligand, the 2741 changes were off by 67% of their measured mean size, and 92% of the 1754 of a power of ten or more had the right sign. Within one oxidation state, the 2708 changes were off by 67% of their measured mean size, and 92% of the 1736 of a power of ten or more had the right sign. The check of ωB97M-V, whose marks were 2 powers of ten, 50% and 85%, was missed. For the 172 with a ligand that we class, like this one, as binding by two donors, the mean error was +2.3, with a standard deviation of 1.8. For the 7 with this case's charges, the mean error was +0.3, with a standard deviation of 2.8. For the 16 with this ion, the mean error was +0.8, with a standard deviation of 3.0. For the 6 with this ligand, the mean error was +1.2, with a standard deviation of 2.1.", "scatter": "Independent searches of one solute's outer waters scatter by about 6 kJ/mol, which here is a standard deviation of about 1.5 in the value.", "log₁₀ K of binding": {"ωB97M-V": 6.2, "PBE0-D3(BJ)": 6.2, "r²SCAN-D4": 5.3}, "agreement": "The 3 methods agree in sign, and span 0.9, or 15% of ωB97M-V's value. They share the structures and the model of the water, whose errors aren't in that spread."}, {"model": "with no outer waters", "equation": "[Cr(C₃H₂O₄)(H₂O)₄]⁺ + C₃H₂O₄²⁻ ⇌ [Cr(C₃H₂O₄)₂(H₂O)₂]⁻ + 2 H₂O", "known_error": "Against 553 binding constants that were measured, or follow from measured constants, ωB97M-V's values with no outer waters were 9.3 powers of ten off on average (185% of their mean size), with a mean error of +9.3. The other methods' average misses were: PBE0-D3(BJ) 10.0, r²SCAN-D4 10.1, LC-ωPBE-D3(BJ) 10.4, CCSD(T) 9.1 (on 188). Between like-charged cases that differ only in the ion or the ligand, the 2741 changes were off by 121% of their measured mean size, and 93% of the 1754 of a power of ten or more had the right sign. Within one oxidation state, the 2708 changes were off by 120% of their measured mean size, and 93% of the 1736 of a power of ten or more had the right sign. The check of ωB97M-V, whose marks were 2 powers of ten, 50% and 85%, was missed. For the 172 with a ligand that we class, like this one, as binding by two donors, the mean error was +9.8, with a standard deviation of 4.6. For the 7 with this case's charges, the mean error was +9.1, with a standard deviation of 3.3. For the 16 with this ion, the mean error was +14.1, with a standard deviation of 9.2. For the 6 with this ligand, the mean error was +11.8, with a standard deviation of 3.9.", "log₁₀ K of binding": {"ωB97M-V": 20.3, "PBE0-D3(BJ)": 20.6, "r²SCAN-D4": 21.1, "LC-ωPBE-D3(BJ)": 20.8}, "agreement": "The 4 methods agree in sign, and span 0.8, or 4% of ωB97M-V's value. They share the structures and the model of the water, whose errors aren't in that spread.", "in_another_continuum": {"ωB97M-V in C-PCM": 29.2}}], "free_energy's_parts_kJ_per_mol": {"ωB97M-V energy in a vacuum": -1078.0, "ωB97M-V SMD solvation": 967.6, "B3LYP-D4 nuclear motion, with spin and symmetry": -5.7, "total with no outer waters": -116.0, "ωB97M-V change to the model with outer waters": 80.8, "total with 12 outer waters": -35.2}, "species": [{"species": "[Cr(C₃H₂O₄)(H₂O)₄]⁺", "spin": "quartet", "spins_tried": ["quartet"], "ωB97M-V_⟨S²⟩": 3.766, "coordination_number": 6, "shape": "octahedral", "opposite_each_other": ["H₂O and H₂O", "H₂O and carboxyl O of C₃H₂O₄", "H₂O and carboxyl O of C₃H₂O₄"], "bonds_to_the_centre": [{"donor": "carboxyl O of C₃H₂O₄", "B3LYP-D4_lengths_Å": [1.906, 1.91], "ωB97M-V_bond_orders": [0.51, 0.51]}, {"donor": "H₂O", "B3LYP-D4_lengths_Å": [2.022, 2.028, 2.044, 2.054], "ωB97M-V_bond_orders": [0.33, 0.33, 0.29, 0.29]}], "ωB97M-V_charges_e": {"Cr": 1.56, "C₃H₂O₄": -1.32, "H₂O, on average": 0.19}, "ωB97M-V_spin_on_the_centre": 2.92, "most_positive_proton": {"on": "O", "ωB97M-V_charge_e": 0.449, "B3LYP-D4_bond_length_Å": 0.974}, "ωB97M-V_levels_eV": {"highest filled": -10.242, "lowest empty": 0.151}, "ωB97M-V_dipole_D": 21.82, "ωB97M-V_SMD_solvation_energy_kJ_per_mol": -495.0, "B3LYP-D4_zero_point_energy_kJ_per_mol": 410.3, "symmetry_number": 2, "searched": {"relaxations by the learned potential": 440, "constitutions ranked by DFT": 40, "forms that DFT began to relax": 6}, "other_forms": [{"form": "[Cr(C₃H₃O₄)(OH)(H₂O)₄]⁺", "spin": "quartet", "shape": "octahedral", "donors": {"carboxyl O of C₃H₃O₄": 1, "H₂O": 4, "OH": 1}, "the_ligands'_movable_protons_are_on": {"carboxyl O": 1}, "free_energy_above_it_with_no_outer_waters_kJ_per_mol": {"ωB97M-V": 32.6, "PBE0-D3(BJ)": 34.3, "r²SCAN-D4": 31.2, "LC-ωPBE-D3(BJ)": 38.3}}], "its_clusters_with_outer_waters": [{"hydrogen_bonds_given_to_the_outer_waters": 8, "hydrogen_bonds_taken_from_them": 4, "ωB97M-V_charge_on_them_e": 0.49, "B3LYP-D4_bonds_to_the_centre_Å": {"carboxyl O of C₃H₂O₄": [1.943, 1.953], "H₂O": [2.002, 2.005, 2.012, 2.025]}, "ωB97M-V_chemical_potential_less_that_with_no_outer_waters_kJ_per_mol": -73.7}]}, {"species": "C₃H₂O₄²⁻", "spin": "singlet", "ωB97M-V_most_negative_donor's_charge_e": -0.79, "ωB97M-V_levels_eV": {"highest filled": -9.178, "lowest empty": 1.145}, "ωB97M-V_dipole_D": 4.65, "ωB97M-V_SMD_solvation_energy_kJ_per_mol": -908.0, "B3LYP-D4_zero_point_energy_kJ_per_mol": 134.9, "symmetry_number": 1, "searched": {"relaxations by the learned potential": 176, "constitutions ranked by DFT": 1, "forms that DFT began to relax": 2}, "its_clusters_with_outer_waters": [{"hydrogen_bonds_given_to_the_outer_waters": 0, "hydrogen_bonds_taken_from_them": 9, "ωB97M-V_charge_on_them_e": -0.65, "ωB97M-V_chemical_potential_less_that_with_no_outer_waters_kJ_per_mol": -29.5}, {"hydrogen_bonds_given_to_the_outer_waters": 0, "hydrogen_bonds_taken_from_them": 9, "ωB97M-V_charge_on_them_e": -0.65, "ωB97M-V_chemical_potential_less_that_with_no_outer_waters_kJ_per_mol": -34.2}, {"hydrogen_bonds_given_to_the_outer_waters": 0, "hydrogen_bonds_taken_from_them": 9, "ωB97M-V_charge_on_them_e": -0.63, "ωB97M-V_chemical_potential_less_that_with_no_outer_waters_kJ_per_mol": -34.3}]}, {"species": "[Cr(C₃H₂O₄)₂(H₂O)₂]⁻", "spin": "quartet", "spins_tried": ["quartet"], "ωB97M-V_⟨S²⟩": 3.767, "coordination_number": 6, "shape": "octahedral", "opposite_each_other": ["H₂O and carboxyl O of C₃H₂O₄", "H₂O and carboxyl O of C₃H₂O₄", "carboxyl O of C₃H₂O₄ and carboxyl O of C₃H₂O₄"], "bonds_to_the_centre": [{"donor": "carboxyl O of C₃H₂O₄", "B3LYP-D4_lengths_Å": [1.936, 1.936, 1.952, 1.952], "ωB97M-V_bond_orders": [0.46, 0.46, 0.42, 0.42]}, {"donor": "H₂O", "B3LYP-D4_lengths_Å": [2.079, 2.079], "ωB97M-V_bond_orders": [0.27, 0.27]}], "ωB97M-V_charges_e": {"Cr": 1.5, "C₃H₂O₄, on average": -1.41, "H₂O, on average": 0.16}, "ωB97M-V_spin_on_the_centre": 2.91, "most_positive_proton": {"on": "O", "ωB97M-V_charge_e": 0.44, "B3LYP-D4_bond_length_Å": 0.972}, "ωB97M-V_levels_eV": {"highest filled": -10.0, "lowest empty": 0.627}, "ωB97M-V_dipole_D": 15.68, "ωB97M-V_SMD_solvation_energy_kJ_per_mol": -373.7, "B3LYP-D4_zero_point_energy_kJ_per_mol": 421.2, "symmetry_number": 1.0, "searched": {"relaxations by the learned potential": 616, "constitutions ranked by DFT": 64, "forms that DFT began to relax": 16}, "B3LYP-D4_harmonic_wavenumbers_cm⁻¹": "39 41 48 80 96 101 105 117 148 154 164 182 183 206 231 245 286 307 321 354 373 387 389 436 436 453 457 475 512 558 563 648 649 669 686 734 741 814 816 954 960 967 967 980 982 1171 1171 1297 1298 1322 1327 1384 1386 1390 1418 1578 1580 1629 1629 1646 1665 3053 3053 3163 3163 3731 3735 3806 3808", "B3LYP-D4_atoms_Å": "Cr 0.000 0.000 0.000; O 0.913 0.123 1.721; C 2.098 0.588 1.953; O 2.600 0.577 3.083; C 2.866 1.198 0.786; C 2.835 0.421 -0.524; O 1.704 -0.076 -0.914; O 3.866 0.304 -1.196; H 3.904 1.382 1.081; H 2.392 2.174 0.579; O -1.019 -0.249 -1.646; C -1.112 0.567 -2.647; O -1.819 0.324 -3.632; C -0.285 1.846 -2.602; C -0.278 2.602 -1.280; O -0.144 1.921 -0.186; O -0.370 3.835 -1.274; H -0.596 2.517 -3.409; H 0.761 1.546 -2.794; O 0.058 -2.069 0.197; O -1.806 0.009 1.030; H -0.742 -2.539 -0.093; H 0.243 -2.386 1.097; H -1.807 -0.444 1.890; H -2.559 -0.356 0.535", "its_clusters_with_outer_waters": [{"hydrogen_bonds_given_to_the_outer_waters": 4, "hydrogen_bonds_taken_from_them": 8, "ωB97M-V_charge_on_them_e": -0.1, "B3LYP-D4_bonds_to_the_centre_Å": {"carboxyl O of C₃H₂O₄": [1.945, 1.946, 1.961, 1.965], "H₂O": [2.021, 2.034]}, "ωB97M-V_chemical_potential_less_that_with_no_outer_waters_kJ_per_mol": -43.6}], "the_first_cluster's_B3LYP-D4_atoms_Å": "Cr 0.000 0.000 0.000; O 0.477 0.333 1.857; C 1.551 0.876 2.311; O 1.677 1.167 3.512; C 2.670 1.228 1.341; C 2.909 0.324 0.142; O 1.899 -0.251 -0.422; O 4.063 0.192 -0.293; H 3.608 1.355 1.892; H 2.406 2.218 0.925; O -0.527 -0.352 -1.839; C -0.341 0.356 -2.889; O -0.844 0.034 -3.983; C 0.546 1.585 -2.790; C 0.337 2.471 -1.568; O 0.134 1.914 -0.423; O 0.399 3.703 -1.689; H 0.461 2.187 -3.699; H 1.584 1.213 -2.729; O -0.130 -1.969 0.436; O -1.977 0.234 0.419; H -0.288 -2.583 -0.327; H -0.738 -2.218 1.190; H -2.217 0.163 1.387; H -2.563 -0.411 -0.083; O 4.114 -0.131 -3.092; H 3.431 -0.814 -3.213; H 4.140 -0.024 -2.115; O -3.538 -1.405 -0.943; H -3.724 -2.211 -0.439; H -3.127 -1.721 -1.791; O -2.519 0.077 3.023; H -1.973 0.802 3.444; H -3.436 0.234 3.295; O -0.999 2.078 3.982; H -0.093 1.702 4.004; H -0.994 2.634 3.162; O 0.803 4.936 -4.129; H 1.012 5.856 -3.907; H 0.667 4.495 -3.258; O -3.189 2.758 0.096; H -2.795 1.858 0.116; H -4.063 2.654 0.502; O 2.078 -2.203 -2.382; H 2.062 -1.527 -1.663; H 2.802 -2.802 -2.142; O -2.353 -2.297 -3.268; H -1.892 -1.494 -3.599; H -1.635 -2.799 -2.822; O -1.629 -2.493 2.565; H -1.988 -1.609 2.819; H -2.407 -3.050 2.415; O -0.960 3.518 1.624; H -1.849 3.413 1.217; H -0.398 3.013 0.998; O -0.450 1.506 -6.289; H -0.586 0.980 -5.465; H -0.787 0.941 -6.999; O -0.273 -3.467 -1.804; H -0.138 -4.424 -1.731; H 0.597 -3.092 -2.104"}], "run_times": ["a search by a learned potential (OrbMol-v2, with a cheap continuum), with single points and forces by B3LYP-D4 in C-PCM water in PySCF, 3 runs (25 to 31 atoms): 748 to 2,386 s each on 16 vCPUs (AMD EPYC).", "relaxation of the likeliest forms by B3LYP-D4 in C-PCM water, in PySCF, 3 runs (25 to 28 atoms): 1,427 to 1,866 s each on 16 vCPUs (AMD EPYC).", "a search by a learned potential (OrbMol-v2, with a cheap continuum), with single points by B3LYP-D4 in C-PCM water in PySCF, 2 runs (3 to 9 atoms): 18 to 68 s each on 8 vCPUs (AMD EPYC).", "relaxation of the likeliest forms by B3LYP-D4 in C-PCM water, in PySCF, 2 runs (3 to 9 atoms): 17 to 71 s each on 4 vCPUs (AMD EPYC).", "vibrations by B3LYP-D4 in C-PCM water, in PySCF, 2 runs (3 to 9 atoms): 5 to 139 s each on 4 vCPUs (AMD EPYC).", "def2-TZVPD single points in PySCF, in four functionals in SMD water, and in ωB97M-V also in C-PCM and a vacuum, 6 runs (3 to 22 atoms): 11 to 1,653 s each on 4 vCPUs (AMD EPYC, Intel Xeon).", "def2-TZVPD single points in PySCF, in four functionals in SMD water, and in ωB97M-V also in C-PCM and a vacuum, 5 runs (25 to 28 atoms): 1,091 to 1,761 s each on 8 vCPUs (AMD EPYC).", "vibrations by B3LYP-D4 in C-PCM water, in PySCF, 2 runs (22 to 25 atoms): 960 to 1,322 s each on 16 vCPUs (Intel Xeon).", "a search of outer waters by a learned potential (OrbMol-v2, with a cheap continuum), 5 runs (45 to 61 atoms): 874 to 1,324 s each on 32 vCPUs (AMD EPYC).", "relaxation with outer waters by B3LYP-D4 in C-PCM water, in PySCF, 3 runs (58 to 61 atoms): 1,090 to 3,473 s each on 32 vCPUs (AMD EPYC).", "vibrations with outer waters by B3LYP-D4 in C-PCM water, in PySCF, 13 runs (45 to 61 atoms): 1,426 to 4,725 s each on 32 vCPUs (AMD EPYC, Intel Xeon).", "def2-TZVPD single points in PySCF, in three functionals in SMD water, 2 runs (58 to 61 atoms): 1,312 to 2,169 s each on 32 vCPUs (AMD EPYC).", "relaxation with outer waters by B3LYP-D4 in C-PCM water, in PySCF, 3 runs (45 atoms): 764 to 1,092 s each on 16 vCPUs (AMD EPYC, Intel Xeon).", "def2-TZVPD single points in PySCF, in three functionals in SMD water, 3 runs (45 atoms): 601 to 664 s each on 16 vCPUs (AMD EPYC).", "a search by a learned potential (OrbMol-v2, with a cheap continuum and a closed-shell stand-in for the centre), with single points and forces by B3LYP-D4 in C-PCM water in PySCF (31 atoms): 2,562 s on 16 vCPUs (AMD EPYC).", "vibrations by B3LYP-D4 in C-PCM water, in PySCF (25 atoms): 900 s on 32 vCPUs (Intel Xeon).", "a search of outer waters by a learned potential (OrbMol-v2, with a cheap continuum), with a closed-shell stand-in for the centre (61 atoms): 1,990 s on 32 vCPUs (AMD EPYC)."]}